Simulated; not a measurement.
{"formula": "SrAu4As2", "space_group": "P4_2/mnm", "property": "band gap", "method": {"name": "HSE06, without phonons or spin–orbit coupling, but for the values that name the coupling", "program": "dft", "known_error": "In our tests HSE06 closed several narrow gaps, of up to 0.3 eV, and an optical one of 0.75 eV. A zero can also be false where the real crystal has a lower symmetry."}, "values": {"band_gap_eV": 0.0, "band_gap_with_spin_orbit_eV": 0.0}, "structure": {"cell": {"a": 8.192, "c": 4.328}, "sites": [["Sr", "2a", 0, 0, 0], ["Au", "8i", 0.1762, 0.5704, 0], ["As", "4f", 0.2722, 0.2722, 0]], "relaxed_in": "r²SCAN", "starting_structure": "a calculated one from the Alexandria database"}, "ground_state": {"method": "r²SCAN", "program": "dft", "energy_above_hull_meV_per_atom": 106, "band_gap_eV": 0.0, "band_gap_with_spin_orbit_eV": 0.0, "magnetic_order": "none"}, "notes_on_the_results": {"notes": ["When HSE06 is made self-consistent with spin–orbit coupling, there is still no gap."]}, "run_times": {"this_property": ["HSE06 single point with band energies (14 atoms, 64 k-points, bands at 8 k-points): 71 s on 16 vCPUs (Intel Xeon).", "r²SCAN+SOC single point with band energies (14 atoms, 90 k-points, with a search for the band edges over many further k-points): 47 s on 16 vCPUs (Intel Xeon).", "HSE06+SOC single point with band energies (14 atoms, 64 k-points, bands at 3 k-points): 11 min on 16 vCPUs (Intel Xeon).", "Together these used 3.4 vCPU-hours."]}}